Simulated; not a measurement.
{"formula": "Y4ZrSb5", "space_group": "I4/m", "property": "relaxed structure and formation energy", "method": {"name": "r²SCAN+rVV10", "program": "dft"}, "notes": ["A learned potential took the relaxation's first steps, and DFT finished it. No distortion of lower symmetry was looked for, except any that an order of spins or orbitals brings, so the crystal may be unstable against one.", "The values with spin–orbit coupling rest on a further run, with no atom moved. All the others leave it out.", "The hull is built from a list of measured and predicted phases of these elements, in the same method. Most of those were relaxed by a learned potential and then loosely by DFT, which in a few left the potential's cell as it was.", "In our tests the cohesive energies of 22 transition metals missed by 0.4 eV per atom on average, and a compound carries its elements' errors in proportion.", "The states at the Fermi level are averaged over about 0.1 eV.", "A label such as Sb1 counts that element's sites, in the structure's order.", "The formation energy is relative to hcp Y (ferromagnetic in r²SCAN+rVV10, unlike the real metal; the moments lower that metal by about 40 meV per Y atom), ω-Zr (lower in r²SCAN+rVV10 than its usual form) and rhombohedral Sb.", "Our list of phases has no other structure of this formula, so none was compared."], "values": {"formation_energy_eV_per_atom": -1.258, "energy_above_hull_meV_per_atom": 33, "cohesive_energy_eV_per_atom": 4.99, "band_gap_eV": 0.0, "states_at_fermi_level_per_eV_per_atom": 0.26, "unenhanced_sommerfeld_coefficient_mJ_per_K2_per_mol_of_atoms": 0.61, "density_g_per_cm3": 6.19, "volume_Å3_per_atom": 28.34, "magnetic_order": "none", "formation_energy_with_spin_orbit_eV_per_atom": -1.26, "band_gap_with_spin_orbit_eV": 0.0, "states_at_fermi_level_with_spin_orbit_per_eV_per_atom": 0.26, "dimensions_of_bonding": 3, "is_polar": false, "nearest_neighbours_Å": {"Zr–Sb": 2.97, "Y–Sb": 3.05}, "neighbours": {"Y": "6 Sb at 3.05 to 3.09 Å [octahedron, angles 86 to 93°]", "Zr": "6 Sb (4 at 2.97 and 2 at 3.05 Å) [octahedron]", "Sb1": "4 Y at 3.05 Å and 2 Zr at 3.05 Å", "Sb2": "1 Zr at 2.97 Å and 5 Y at 3.05 to 3.09 Å"}, "lowest_mixture_of_other_formulas": [{"formula": "YSb", "space_group": "Fm-3m", "share_of_atoms": 0.8, "formation_energy_eV_per_atom": -1.405, "structure_is_from": "the Materials Project"}, {"formula": "ZrSb", "space_group": "P2_13", "share_of_atoms": 0.2, "formation_energy_eV_per_atom": -0.836, "structure_is_from": "the Materials Project"}], "energy_above_that_mixture_meV_per_atom": 33}, "structure": {"cell": {"a": 9.64, "c": 6.099}, "sites": [["Y", "8h", 0.1987, 0.4037, 0], ["Zr", "2a", 0, 0, 0], ["Sb", "2b", 0, 0, 0.5], ["Sb", "8h", 0.0985, 0.7086, 0]], "relaxed_in": "r²SCAN+rVV10", "before_relaxation": {"source": "a calculated one from the Alexandria database", "space_group": "I4/m", "cell": {"a": 9.683, "c": 6.133}, "sites": [["Y", "8h", 0.1985, 0.4042, 0], ["Zr", "2a", 0, 0, 0], ["Sb", "2b", 0, 0, 0.5], ["Sb", "8h", 0.0987, 0.7088, 0]]}}, "notes_on_the_results": {"notes": ["No lower state came from starting with parallel or opposed spins."], "on_the_method": {"known_error": "On compounds with a large volume per atom in our tests, it missed measured formation enthalpies by 0.06 eV per atom and volumes by 1.7% on average. Its competing phases and elements may have used any of our builds. Put on one zero, their energies agreed within 0.13 meV per atom in nine of ten, but about one magnetic run in fifty ended in another state."}}, "run_times": {"relaxation_and_ground_state": ["The learned potential PET-MAD, first guess at the structure, which DFT may not use (10 atoms): 9 s on 4 vCPUs (AMD EPYC).", "r²SCAN+rVV10 single point, 7 runs (10 atoms): from 8 s (108 k-points, light settings) to 16 s (108 k-points, spin-polarised, light settings) on 4 vCPUs (AMD EPYC), summing to 91 s.", "r²SCAN+rVV10 single point, 4 runs: from 8 s (10 atoms, 320 k-points) to 38 s (20 atoms, 96 k-points, spin-polarised, light settings) on 16 vCPUs (AMD EPYC), summing to 80 s.", "r²SCAN+rVV10 relaxation (10 atoms, 160 k-points, 5 steps): 11 s on 16 vCPUs (AMD EPYC).", "r²SCAN+rVV10 single point with band energies (10 atoms, 160 k-points, bands at 112 k-points): 13 s on 16 vCPUs (AMD EPYC).", "r²SCAN+rVV10 single point with density of states (10 atoms, 81 k-points, 648-point k-mesh for the density of states): 9 s on 16 vCPUs (AMD EPYC).", "r²SCAN+rVV10+SOC single point with density of states (10 atoms, 81 k-points, 648-point k-mesh for the density of states): 29 s on 16 vCPUs (AMD EPYC).", "Together these used 45 vCPU-minutes."]}}